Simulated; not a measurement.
{"formula": "K2Ni2PuS4", "space_group": "C2/m", "property": "Bader charges", "method": {"name": "r²SCAN, with Bader's analysis of the density", "program": "our DFT code", "known_error": "In our tests on over 100 crystals, our DFT code's and VASP's mean charges of an element differed by 0.01 e in the median, and by about 0.3 e at most, in perchlorates, where our DFT code's match a calculation with all the electrons."}, "notes": ["Sites are numbered by element in the order of the structure's list, and are given only where an element's atoms differ by 0.05 e or more.", "A Bader charge is not an oxidation state: in a salt it's usually smaller, and in an alloy it also counts how the atoms share the space.", "Our own script averages the atoms' charges, and gives any maximum of the density on a bond between two like atoms of a non-metal or metalloid to those atoms.", "Electrons between the atoms, as in an electride, count as an atom's unless the density has a maximum there.", "The values leave out spin–orbit coupling.", "The remaining notes are on the crystal's structure and ground state.", "A partly filled 5f shell has several states in r²SCAN, and a calculation can end in one that is up to 0.1 eV per atom above the lowest, with another gap and another ranking of the magnetic orders. In our tests, r²SCAN's volumes for metals with moments on plutonium ran from 6% too small to 10% too large.", "The ground state's moments on plutonium are the spins alone, without the orbital moments that spin–orbit coupling brings. The real moments on plutonium, and their order, may be quite different, and in many such metals they vanish.", "DFT can miss strong correlation in the 5f bands of plutonium, so the real states at the Fermi level may be quite different.", "r²SCAN can give a metal moments that are too large, or that the real one lacks, and can choose the wrong order."], "caution": "The crystal's structure or ground state is in some doubt; see the notes after the results.", "structure": {"cell": {"a": 14.364, "b": 3.906, "c": 7.558, "beta": 110.3}, "sites": [["K", "4i", 0.1322, 0, 0.5569], ["Ni", "4i", 0.3148, 0, 0.0126], ["Pu", "2a", 0, 0, 0], ["S", "4i", 0.2026, 0, 0.1649], ["S", "4i", 0.4737, 0, 0.2308]], "relaxed_in": "r²SCAN", "starting_structure": "a calculated one from the Alexandria database"}, "values": {"mean_charges_e": {"K": 0.81, "Ni": 0.52, "Pu": 1.79, "S": -1.12}, "charges_of_unlike_sites_e": {"S1": -1.06, "S2": -1.18}, "mean_basin_volumes_Å3": {"K": 21.1, "Ni": 12.6, "Pu": 19.0, "S": 28.1}}, "ground_state": {"method": "r²SCAN", "program": "our DFT code", "energy_above_hull_meV_per_atom": 33, "magnetic_order": "antiferromagnetic", "kind_of_order_is_decided_in_this_method": false}, "notes_on_the_results": {"notes": ["The remaining notes are on the crystal's structure and ground state.", "The magnetic order is undecided, since the lowest states are too close to rank with confidence."]}, "run_times": {"this_property": ["Our DFT code, r²SCAN single point with Bader charges (18 atoms, 300 k-points, spin-polarised): 2.5 min on 16 vCPUs (Intel Xeon)."]}}